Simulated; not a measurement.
{"formula": "MoS2", "space_group": "P6_3/mmc", "property": "point defect", "of": {"defect": "Ta on Mo's site"}, "method": {"name": "r²SCAN+rVV10 supercell at one k-point, searched from several starting structures in PBEsol, corrected for its size, and set against HSE06's band edges, with the energies of the states that are stable or nearly so from a larger supercell of 114 atoms", "program": "VASP 6.6.1, with our DFT code for the band edges and the permittivity, and pydefect 0.10.1 for the correction", "known_error": "Twenty-four acceptors' levels were 0.26 eV from measured ones on average, and mostly too deep; formation energies were 0.5 eV off for Schottky and Frenkel pairs, nearly all in halides, and a like calculation of neutral oxygen vacancies was 0.8 eV off; those tests had no larger supercell, with which 21 acceptors' error fell from 0.22 to 0.16 eV."}, "notes": ["Charges from +1 to −1 were calculated, in a supercell of 54 atoms whose images lie 9.5 Å apart. There, at one mean-value k-point, away from Γ, VASP relaxed nine defect structures with PBEsol, and then, with r²SCAN+rVV10, the best at each charge that the defect held. A relaxation stops, often at its first step in the second functional, once it is predicted to gain under 4 meV more in the first or 8 meV in the second, and that gain is counted. One that runs out of steps may have up to 50 meV left. The size correction (after Kumagai and Oba) uses a static permittivity of 5.8 to 14.8 by axis.", "Where Ta has a partly filled d or f shell, its levels are less sure, since r²SCAN misplaces such a shell.", "Only the nearest neighbours are listed, so longer bonds may be left out."], "caution": "Some of these results are doubtful; see the notes after them.", "values": {"host_band_gap_eV": 1.47, "stable_charges": [0, -1], "transition_levels": [{"charges": "0/-1", "above_valence_band_eV": 0.09, "below_conduction_band_eV": 1.39, "kind": "shallow acceptor"}], "formation_energy_with_fermi_level_at_valence_band_top_eV": {"0": 0.2, "-1": 0.29}, "formation_energy_with_fermi_level_in_mid_gap_eV": -0.45, "growth_for_these_energies": {"favours_the_defect": "most", "chemical_potentials_from_elements_at_0_K_eV": {"Ta": -3.19, "Mo": -2.53}, "in_equilibrium_with": ["solid Ta₄MoS₁₀ from the Materials Project"]}}, "structure": {"cell": {"a": 3.173, "c": 12.435}, "sites": [["Mo", "2c", "1/3", "2/3", 0.25], ["S", "4f", "1/3", "2/3", 0.6249]], "relaxed_in": "r²SCAN+rVV10", "starting_structure": "a measured one from the Crystallography Open Database"}, "ground_state": {"method": "r²SCAN+rVV10", "program": "our DFT code", "energy_above_hull_meV_per_atom": 0, "magnetic_order": "none"}, "notes_on_the_results": {"notes": ["Aligned by the mean electrostatic potential, HSE06's valence-band top lies 0.28 eV below r²SCAN+rVV10's, and its conduction-band bottom 0.18 eV above r²SCAN+rVV10's, whose gap is 1.02 eV with the supercell's settings. Unless it is said below, a deep level stays put while those edges move, so its depth changes by that edge's shift.", "With r²SCAN+rVV10, VASP also relaxed the states that are stable or nearly so in a larger supercell, of 114 atoms whose images lie 13.8 Å apart, and corrected them likewise. That changed their energies by −0.05 eV at 0 and −0.06 eV at −1. The results include those changes, while the structures and any other state's energy are the first cell's. Counting from the valence-band top, the first cell alone gave (0/−1) shallow, about 0.086 eV from the valence-band top by a hydrogen-like model.", "The level (0/−1) is shallow: no deeper state of its hole was found by a search that began in PBEsol, and a hydrogen-like model with a calculated band mass of 0.74 free-electron masses binds it by roughly 0.086 eV.", "At a charge of −1, it has 6 S at 2.44 Å, where Mo had 6 S at 2.40 Å.", "With the Fermi level at the valence-band top, the formation energy is 0.58 eV at a charge of +1. By these runs that charge is never stable, and in a larger cell the defect may not keep it.", "With the Fermi level less than 1.19 eV below the conduction-band bottom its energy is below zero, so it would form until it had pushed the Fermi level back.", "The remaining notes are on the crystal's structure and ground state.", "At its size, the gap in r²SCAN+rVV10 is typically 20 to 40% too narrow, by our tests, and can be under half the real one."]}, "run_times": {"this_property": ["Our DFT code, r²SCAN single point, 2 runs (6 atoms): 4 s (98 k-points) and 9 s (432 k-points) on 4 vCPUs (Intel Xeon).", "Our DFT code, r²SCAN single point with band energies, 4 runs (6 atoms): from 7 s (98 k-points, bands at 8 k-points) to 11 s (98 k-points, bands at 79 k-points) on 4 vCPUs (Intel Xeon), summing to 34 s.", "Our DFT code, HSE06 single point with band energies (6 atoms, 243 k-points, bands at 4 k-points): 47 s on 16 vCPUs (Intel Xeon).", "Our DFT code, r²SCAN DFPT Γ-point phonons, permittivity and Born charges with their ground state (6 atoms, 243 k-points, 243-point k-mesh for the density and further k-points of its own for the field's response): 12 s on 16 vCPUs (Intel Xeon).", "pydefect, finite-size charge corrections, 10 runs: 2 to 3 s each on 4 vCPUs (AMD EPYC), summing to 23 s.", "Its runs, timed or not, include those on the perfect crystal, and any on an element, but not those behind its hull of competing phases."]}}